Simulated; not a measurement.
{"formula": "SrScZrPt2", "space_group": "I-4m2", "property": "plasma frequency and Fermi velocity", "method": {"name": "r²SCAN", "program": "The DFT code and BoltzTraP2 26.3.1", "known_error": "In our tests on 28 metals, its plasma frequencies missed the measured ones by 13% in the median and were mostly too high, most of all in the magnets Fe and FeSn, at 1.7 and 2.6 times the measured."}, "notes": ["BoltzTraP2 interpolated the bands from 399 irreducible k-points. The sums over the Fermi surface are at 300 K, without spin–orbit coupling. The plasma frequency is Drude's, unscreened. All electrons are taken to have one mean free path λ, which isn't calculated. Correlations that make electrons heavier are left out."], "structure": {"cell": {"a": 4.609, "c": 11.085}, "sites": [["Sr", "2a", 0, 0, 0], ["Sc", "2c", 0, 0.5, 0.25], ["Zr", "2d", 0, 0.5, 0.75], ["Pt", "4e", 0, 0, 0.3792]], "relaxed_in": "r²SCAN", "starting_structure": "a calculated one from the Alexandria database"}, "values": {"plasma_frequency_eV": 2.81, "rms_fermi_velocity_1e5_m_per_s": 2.67, "resistivity_times_mean_free_path_1e-16_ohm_m2": 19.3, "lowest_plasma_frequency_eV": 2.75, "highest_plasma_frequency_eV": 2.94, "resistivity_times_mean_free_path_along_best_axis_1e-16_ohm_m2": 17.1, "resistivity_times_mean_free_path_along_worst_axis_1e-16_ohm_m2": 20.6}, "ground_state": {"method": "r²SCAN", "program": "dft", "energy_above_hull_meV_per_atom": 47, "magnetic_order": "none"}, "notes_on_the_results": {"notes": ["The plasma frequency is 2.75 eV in the ab plane and 2.94 along c, with a root mean square of 2.81. On their own k-mesh, these sums have 1.00 states per eV and atom at the Fermi level.", "The resistivity times λ is 20.6 × 10⁻¹⁶ Ω m² in the ab plane and 17.1 along c, with a harmonic mean of 19.3."]}, "run_times": {"this_property": ["r²SCAN single point with band energies, 4 runs (5 atoms, 400 k-points): from 15 s (bands at 66 k-points) to 41 s (bands at 320 k-points) on 4 vCPUs (AMD EPYC), summing to 1.9 min.", "r²SCAN single point with band energies (5 atoms, 400 k-points, bands at 399 k-points): 11 s on 16 vCPUs (AMD EPYC).", "BoltzTraP2, band interpolation and Boltzmann transport, 3 runs (5 atoms): from 4 s (3 bands, 66 irreducible k-points) to 5 s (4 bands, 399 irreducible k-points) on 4 vCPUs (AMD EPYC), summing to 13 s.", "Together these used 12 vCPU-minutes."]}}